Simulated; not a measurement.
{"formula": "GaN", "space_group": "F-43m", "property": "core-level shift in X-ray photoemission", "of": {"line": "N 1s", "reference": "TiN, in space group 225"}, "method": {"name": "r²SCAN without spin–orbit coupling, with a core electron taken out of one atom in a supercell of 54 atoms, and the valence electrons relaxed (ΔSCF). Our own script subtracts the reference crystal's result", "program": "VASP 6.6.1, with our DFT code and pydefect 0.10.1 for a charged supercell's images", "known_error": "In our tests on 31 lines of mostly covalent crystals with a gap and no oxygen or halogen, it missed the measured shifts by 0.3 eV on average, usually too high, and by about 0.9 in diamond, AlN and ZnS, while in ionic oxides most shifts were about 1 eV too high."}, "notes": ["The hole leaves the supercell charged. The screening part includes a correction of +0.44 eV for its periodic images, with the electrons' permittivity of 5.5 that our DFT code gives in r²SCAN.", "Counted from the valence band's top, as the known error's measurements of such crystals are too, a shift tells as much of that top as of the atom's charge. Counted from the Fermi level, as most spectra are, the line would lie higher by up to that top's real distance from the conduction band. The top is r²SCAN's, whose error differs between kinds of state, so a small shift between two crystals with unlike tops may be the functional's.", "A positive shift is a higher binding energy than the reference's. The initial-state part is from the level's depth in the ground state, and the screening part is positive where the hole is screened less well than in the reference. Satellites, vibrations and surfaces are left out.", "The level's depth is from the crystal's own cell, and the screening part from two runs of the supercell with the same settings, with the hole and without. There the hole's atom is a species of its own, and the others may have softer PAW files.", "The reference was calculated at its measured structure.", "The remaining notes are on the crystal's structure and ground state.", "The gap in r²SCAN is typically 20 to 30% too narrow, by our tests."], "values": {"binding_energy_from_the_valence_band_top_eV": 395.7, "binding_energy_shift_eV": -1.47, "initial_state_part_eV": -2.35, "screening_part_eV": 0.88, "counted_from": "the valence band's top", "reference_counted_from": "the Fermi level"}, "structure": {"cell": {"a": 4.498}, "sites": [["Ga", "4a", 0, 0, 0], ["N", "4c", 0.25, 0.25, 0.25]], "relaxed_in": "r²SCAN", "starting_structure": "a calculated one from the Open Quantum Materials Database"}, "ground_state": {"method": "r²SCAN", "program": "our DFT code", "energy_above_hull_meV_per_atom": 7, "magnetic_order": "none"}, "notes_on_the_results": {"notes": ["The remaining notes are on the crystal's structure and ground state.", "The crystal lies 7 meV per atom above another structure of this formula, one from the Materials Project in space group P6_3mc."]}, "run_times": {"this_property": ["Our DFT code, r²SCAN DFPT permittivity and Born charges with their ground state (2 atoms, 9×9×9 k-mesh, further k-points of its own for the field's response): 9 s on 4 vCPUs (AMD EPYC).", "pydefect, image-charge correction: 1 s on 4 vCPUs (AMD EPYC).", "Its runs, timed or not, include those on its reference."]}}